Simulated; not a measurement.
{"formula": "Sr3Ti2O7", "space_group": "I4/mmm", "property": "band gap", "method": {"name": "HSE06, without phonons or spin–orbit coupling, but for the values that name the coupling", "program": "dft", "known_error": "In our tests on 25 oxides of early transition metals to which it gave 2 to 4 eV, HSE06 missed the measured gap, mostly an edge of absorption, by 0.4 eV on average, and was usually too wide."}, "notes": ["Coordinates of k are in the reciprocal axes of the conventional cell."], "values": {"band_gap_eV": 3.44, "gap_type": "indirect", "valence_top_at": "zone-boundary point k = (0.5, 0.5, 0)", "conduction_bottom_at": "Γ", "least_direct_gap_eV": 3.73, "least_direct_gap_at": "Γ", "band_gap_with_spin_orbit_eV": 3.43}, "measured": ["The measured optical gap is 3.22 eV, taken as an indirect gap, at an unstated temperature, by photocurrent spectroscopy, taken here to be of the form with space group I4/mmm (Paranthaman et al., Materials Chemistry and Physics, 1986).", "A measured optical gap includes the effect of vibrations, which usually narrow it, by as much as 1 eV in the widest gaps. The exciton's binding lowers it too, and only some calculations include that. It can lie above a calculated one where the gap is indirect or forbidden, or where it is read from a Tauc plot, which depends on the kind of transition that is assumed.", "Measured: band gap 3.2 eV (layered perovskite).", "Measured: band gap 3.44 eV (powder, 295 K, diffuse reflectance)."], "structure": {"cell": {"a": 3.903, "c": 20.343}, "sites": [["Sr", "2a", 0, 0, 0], ["Sr", "4e", 0, 0, 0.1843], ["Ti", "4e", 0, 0, 0.4024], ["O", "2b", 0, 0, 0.5], ["O", "4e", 0, 0, 0.3065], ["O", "8g", 0, 0.5, 0.0961]], "relaxed_in": "r²SCAN", "starting_structure": "a measured one from the Crystallography Open Database"}, "ground_state": {"method": "r²SCAN", "program": "dft", "energy_above_hull_meV_per_atom": 0, "band_gap_eV": 2.35, "magnetic_order": "none"}, "notes_on_the_results": {"notes": ["The gap with spin–orbit coupling is HSE06's, less the 0.01 eV that the coupling takes from the gap in r²SCAN on this structure."]}, "run_times": {"this_property": ["HSE06 single point with band energies (12 atoms, 64 k-points, bands at 3 k-points): 5.5 min on 16 vCPUs (AMD EPYC).", "r²SCAN+SOC single point with band energies (12 atoms, 64 k-points, with a search for the band edges): 32 s on 16 vCPUs (AMD EPYC).", "Together these used 96 vCPU-minutes.", "Of these, the runs added for a study of the band edges with spin–orbit coupling used 8.5 vCPU-minutes."]}}